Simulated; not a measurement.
{"formula": "Ca6In5Al", "space_group": "Cmmm", "property": "orbital make-up of the electronic states", "method": {"name": "r²SCAN, with Löwdin's projections of the states", "program": "our DFT code", "known_error": "In our tests on 61 crystals, our DFT code and VASP agreed within 0.05 eV on a centre and 1 point on a share nine times in ten, but another choice of orbitals often changes a share by 10 to 60% of itself, and typically moves a centre by 0.1 eV, or by 0.3 for an early metal's d and 0.7 for a metal's p."}, "notes": ["Our DFT code projects the states on free atoms' orbitals, made orthogonal by Löwdin's method, and our own script averages over energy, so counts and shares are approximate.", "A shell's centre is the mean energy of the middle 80% of its filled states, over all its element's atoms, and its marks are the means around their 10% and 90% points. Its count includes its share of the bonds, so a formally empty shell has one too.", "Energies are from the Fermi level, and states are counted down to −17 eV. A shell may have gaps between its marks, so its centre is a mean and needn't be a level. Weight in a distant band can pull a mark far out, and the centre too.", "Densities of states are of both spins, and are converged to about 5%, except beside narrow peaks and in dips. Those at the Fermi level are averaged over about 0.1 eV, so beside a steep edge they take in its tail.", "The rest of the states lies in shells that aren't named, such as most elements' outer s, or in no orbital, as between the atoms. Most metals' empty p shells aren't projected on, so their neighbours' counts and shares take in part of that weight.", "The empty d shell of Ca is projected on for the shares, and not for the counts.", "The d shell of Ca is wide enough to take in part of the neighbours' states, so its weight at the Fermi level can be too high.", "These states are calculated without spin–orbit coupling, which would split In 5p."], "values": {"filled_shells": {"In 5s": {"electrons_per_atom": 1.6, "centre_eV": -5.31, "lower_mark_eV": -6.7, "upper_mark_eV": -2.5}, "In 5p": {"electrons_per_atom": 2.7, "centre_eV": -1.6, "lower_mark_eV": -4.4, "upper_mark_eV": -0.4}, "Al 3p": {"electrons_per_atom": 2.7, "centre_eV": -1.5, "lower_mark_eV": -4.1, "upper_mark_eV": -0.4}}, "states_at_the_fermi_level_per_eV_per_atom": 0.42, "mean_states_per_eV_per_atom_in_ranges_from_the_fermi_level": {"−1.5 to 0 eV": 0.59, "−0.3 to 0 eV": 0.42, "0 to 0.3 eV": 0.43, "0 to 1.5 eV": 0.47}, "shares_at_the_fermi_level_percent": {"In 5p": 44, "Ca 3d": 37, "Al 3p": 10, "In 5s": 4, "the rest": 5}, "states_at_the_fermi_level_per_eV_per_atom_of_its_element": {"Ca 3d": 0.31, "In 5s": 0.04, "In 5p": 0.44, "Al 3p": 0.48}}, "structure": {"cell": {"a": 5.395, "b": 16.19, "c": 7.64}, "sites": [["Ca", "4k", 0, 0, 0.2527], ["Ca", "8n", 0, 0.3347, 0.252], ["In", "2b", 0.5, 0, 0], ["In", "4i", 0, 0.1674, 0], ["In", "4j", 0, 0.1658, 0.5], ["Al", "2c", 0.5, 0, 0.5]], "relaxed_in": "r²SCAN", "starting_structure": "a calculated one from the Alexandria database"}, "ground_state": {"method": "r²SCAN", "program": "our DFT code", "energy_above_hull_meV_per_atom": 29, "magnetic_order": "none"}, "notes_on_the_results": {"notes": ["Within 1.5 eV of the Fermi level the density of states, per eV and atom and averaged over about 0.1 eV, is highest (0.99) at −1.45 eV. It stays above half of that from −1.83 to −0.38 eV, which reaches beyond those 1.5 eV. Within 1.5 eV of the Fermi level it is lowest (0.40) at +0.40 eV."]}, "run_times": {"this_property": ["Our DFT code, r²SCAN single point with density of states, 2 runs (12 atoms, 245 k-points, 1,521-point k-mesh for the density of states): 45 to 49 s each on 16 vCPUs (AMD EPYC).", "Of these, the runs added for the analysis of the shells (methods run: r²SCAN) used 12 vCPU-minutes.", "Of these, the runs added for the analysis of the Fermi level (methods run: r²SCAN) used 13 vCPU-minutes.", "A calculation may also rest on runs that weren't added for it."]}}